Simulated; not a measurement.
{"formula": "In7GeIrO8", "space_group": "F-43m", "property": "core-level shift in X-ray photoemission", "of": {"line": "Ir 4f", "reference": "iridium, in space group 225"}, "method": {"name": "r²SCAN without spin–orbit coupling, with a core electron taken out of one atom in a supercell of 68 atoms, and the valence electrons relaxed (ΔSCF). Our own script subtracts the reference crystal's result", "program": "VASP 6.6.1, with our DFT code and pydefect 0.10.1 for a charged supercell's images", "known_error": "In our tests on 16 lines of oxides with a gap, 11 shifts were 0.4 to 1.5 eV above the measured ones, by 1.1 on average, and the others, which were Ti's and those of the narrow-gap Bi₂O₂Se, were up to 0.8 below them."}, "notes": ["The hole leaves the supercell charged. The screening part includes a correction of +0.29 eV for its periodic images, with the electrons' permittivity of 6.9 that our DFT code gives in r²SCAN.", "Counted from the valence band's top, as the known error's measurements of such crystals are too, a shift tells as much of that top as of the atom's charge. Counted from the Fermi level, as most spectra are, the line would lie higher by up to that top's real distance from the conduction band. The top is r²SCAN's, whose error differs between kinds of state, so a small shift between two crystals with unlike tops may be the functional's.", "A positive shift is a higher binding energy than the reference's. The initial-state part is from the level's depth in the ground state, and the screening part is positive where the hole is screened less well than in the reference. Satellites, vibrations and surfaces are left out.", "The level's depth is from the crystal's own cell, and the screening part from two runs of the supercell with the same settings, with the hole and without. There the hole's atom is a species of its own, and the others may have softer PAW files.", "The reference was calculated at its measured structure.", "The remaining notes are on the crystal's structure and ground state.", "The gap of an oxide of Zn, Cd, In or tetravalent Sn in r²SCAN is often half the real one."], "values": {"binding_energy_from_the_valence_band_top_eV": 58.94, "binding_energy_shift_eV": -1.86, "initial_state_part_eV": -2.84, "screening_part_eV": 0.98, "counted_from": "the valence band's top", "reference_counted_from": "the Fermi level"}, "structure": {"cell": {"a": 10.162}, "sites": [["In", "4a", 0, 0, 0], ["In", "24g", 0.5007, 0.25, 0.25], ["Ge", "4b", 0.5, 0.5, 0.5], ["Ir", "4c", 0.25, 0.25, 0.25], ["O", "16e", 0.6011, 0.6011, 0.6011], ["O", "16e", 0.8796, 0.8796, 0.8796]], "relaxed_in": "r²SCAN", "starting_structure": "a calculated one from the Materials Project"}, "ground_state": {"method": "r²SCAN", "program": "our DFT code", "energy_above_hull_meV_per_atom": 0, "magnetic_order": "none"}, "run_times": {"this_property": ["Our DFT code, r²SCAN DFPT permittivity and Born charges with their ground state (17 atoms, 5×5×5 k-mesh, 5×5×5 k-mesh for the density and further k-points of its own for the field's response): 56 s on 16 vCPUs (AMD EPYC).", "pydefect, image-charge correction: 2 s on 4 vCPUs (Intel Xeon).", "Its runs, timed or not, include those on its reference."]}}